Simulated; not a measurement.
{"formula": "Ba8Ca3", "space_group": "C2/m", "property": "magnetic moments under pressure", "method": {"name": "r²SCAN, from cells of slightly less and more volume with the shape and atoms relaxed, at 0 K", "program": "dft", "known_error": "In our tests of r²SCAN on three strongly magnetic metals, the net moment's fall with pressure was within 12% of the measured one in two of them, but three times too small in YFe₂, and in 29 crystals whose d ln m/d ln V was 1 or more, another meta-GGA found no magnetic order in half, and typically differed by a factor of two in the rest."}, "caution": "The crystal's structure or ground state is in some doubt; see the notes after the results.", "structure": {"cell": {"a": 14.825, "b": 6.773, "c": 13.055, "beta": 94.72}, "sites": [["Ba", "4i", 0.0795, 0, 0.6514], ["Ba", "4i", 0.1908, 0, 0.2606], ["Ba", "4i", 0.2723, 0, 0.9156], ["Ba", "4i", 0.3637, 0, 0.5474], ["Ca", "2a", 0, 0, 0], ["Ca", "4i", 0.4626, 0, 0.1658]], "relaxed_in": "r²SCAN", "starting_structure": "a calculated one from the Alexandria database"}, "values": {"log_moment_slope_with_log_volume": 0.52, "hydrostatic_bulk_modulus_GPa": 9.3}, "ground_state": {"method": "r²SCAN", "program": "dft", "energy_above_hull_meV_per_atom": 7, "magnetic_order": "antiferromagnetic"}, "notes_on_the_results": {"notes": ["With 2% less and more volume (steps of 0.02 in ln V), and the shape and atoms relaxed, in the same magnetic order, the pressure changes by +0.19 and −0.18 GPa, which is a bulk modulus of 9.3 GPa. Each 1% of volume changes a by 0.28%, b by 0.31% and c by 0.42%, and the angles too.", "The integral of the spin density's size, which is 0.56 μB per atom, changes by −1.19% when squeezed and by +0.89% when stretched, so d ln m/d ln V is 0.52.", "The remaining notes are on the crystal's structure and ground state.", "DFT often gives a metal weak moments that the real one lacks, so this one's may not be real."]}, "run_times": {"this_property": ["r²SCAN relaxation in a fixed cell, 7 runs (22 atoms, 80 k-points, spin-polarised): from 2.5 min (1 step) to 6.5 min (4 steps) on 16 vCPUs (AMD EPYC), summing to 30 min."]}}